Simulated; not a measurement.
{"formula": "La3AuZn2", "space_group": "P4/mmm", "property": "plasma frequency and Fermi velocity", "method": {"name": "r²SCAN", "program": "The DFT code and BoltzTraP2 26.3.1", "known_error": "In our tests on 28 metals, its plasma frequencies missed the measured ones by 13% in the median and were mostly too high, most of all in the magnets Fe and FeSn, at 1.7 and 2.6 times the measured."}, "notes": ["BoltzTraP2 interpolated the bands from 819 irreducible k-points. The sums over the Fermi surface are at 300 K, without spin–orbit coupling. The plasma frequency is Drude's, unscreened. All electrons are taken to have one mean free path λ, which isn't calculated. Correlations that make electrons heavier are left out."], "structure": {"cell": {"a": 3.78, "c": 11.157}, "sites": [["La", "1a", 0, 0, 0], ["La", "2g", 0, 0, 0.3324], ["Au", "1d", 0.5, 0.5, 0.5], ["Zn", "2h", 0.5, 0.5, 0.1605]], "relaxed_in": "r²SCAN", "starting_structure": "a calculated one from the Alexandria database"}, "values": {"plasma_frequency_eV": 4.06, "rms_fermi_velocity_1e5_m_per_s": 4.79, "resistivity_times_mean_free_path_1e-16_ohm_m2": 16.6, "lowest_plasma_frequency_eV": 3.48, "highest_plasma_frequency_eV": 4.32, "resistivity_times_mean_free_path_along_best_axis_1e-16_ohm_m2": 14.8, "resistivity_times_mean_free_path_along_worst_axis_1e-16_ohm_m2": 22.0}, "ground_state": {"method": "r²SCAN", "program": "dft", "energy_above_hull_meV_per_atom": 14, "magnetic_order": "none"}, "notes_on_the_results": {"notes": ["The plasma frequency is 4.32 eV in the ab plane and 3.48 along c, with a root mean square of 4.06. On their own k-mesh, these sums have 0.73 states per eV and atom at the Fermi level.", "The resistivity times λ is 14.8 × 10⁻¹⁶ Ω m² in the ab plane and 22.0 along c, with a harmonic mean of 16.6."]}, "run_times": {"this_property": ["r²SCAN single point with band energies, 2 runs (6 atoms, 288 k-points): 15 s (bands at 56 k-points) and 22 s (bands at 140 k-points) on 4 vCPUs (AMD EPYC).", "r²SCAN single point with band energies, 5 runs (6 atoms, 288 k-points): from 10 s (bands at 315 k-points) to 16 s (bands at 320 k-points) on 16 vCPUs (AMD EPYC), summing to 73 s.", "BoltzTraP2, band interpolation and Boltzmann transport, 4 runs (6 atoms, 6 bands): from 6 s (56 irreducible k-points) to 8 s (819 irreducible k-points) on 4 vCPUs (AMD EPYC), summing to 27 s.", "Together these used 24 vCPU-minutes."]}}